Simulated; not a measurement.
{"series": "on chlorinated α-Al₂O₃(0001), with 5.1 terminal Cl and 5.1 bridging OH per nm²: MCl₃ binds at O–H and loses Cl as HCl", "what_changes": "the central atom M", "about": "These values are gathered from the members' own records, and the series may have further members that aren't given here. A pair of members is compared in the methods that have both. The methods disagree on it if two put it in opposite orders, each by more than any stated margin, and it's otherwise too close to tell if one is within that margin. Signs are counted likewise. A percentage is null where the mean size is within the margin. Agreement between methods doesn't show that they're right.", "quantities": [{"quantity": "the barrier from the lowest earlier minimum on the surface to the saddle, in eV", "methods_and_checks": ["Plane-wave PAW DFT on slabs in VASP 6.6.1, with no zero-point terms. A learned potential proposed the structures, r²SCAN+rVV10 converged them, and any other method is a single point on those. This sort of step missed our check against measurements. Against 4 measured apparent activation energies, of silanes with silica's OH and of water with Al–CH₃, with zero-point terms added, r²SCAN+rVV10 was off by 0.27 eV on average (31% of their mean size), and too low in 2. On the same structures the error was 0.26 eV (30%) in HSE06-D3(BJ), 0.28 eV (33%) in rev-vdW-DF2, 0.48 eV (56%) in RPBE. Of 5 differences over 0.3 eV between those cases, r²SCAN+rVV10 had the right sign in 3, and was off by 0.45 eV (55%) on average. One reference was measured in supercritical CO₂, and one is our slope through two measured rates. No barrier of a metal precursor, or on a nitride, was checked. As a rough test of energies, one molecule's ligand exchanges in r²SCAN+rVV10 released this share of a whole cycle's measured heat, which includes the film's condensation: 72% for Al₂O₃. These checks, and any counts of repeated searches, are from calculations in our DFT code, another code. On our DFT code's structures for 81 cases, VASP's barriers and energies differed from that code's by a mean 0.016 eV in r²SCAN+rVV10 (1.4% of their mean size), by 0.009 eV or less in HSE06-D3(BJ) and RPBE (under 1%), and by 0.031 eV in rev-vdW-DF2 (3%). In the 38 quickest of 64 cases that were repeated whole, r²SCAN+rVV10's values differed by a median 0.013 eV (1%). But three of those searches ended with another path or site, and had values up to fourfold, or 1.5 eV, apart. RPBE has no dispersion term, so can put a state that dispersion binds, as it does a large adsorbed molecule, far too high. The methods' agreement is therefore also counted without it."], "members": [{"member": "Al (monomer)", "note": "Its own record lists a doubt.", "r²SCAN+rVV10": 1.71, "HSE06-D3(BJ)": 1.64, "rev-vdW-DF2": 1.61, "RPBE": 2.53}, {"member": "B", "note": "Its own record lists a doubt.", "r²SCAN+rVV10": 1.88, "HSE06-D3(BJ)": 1.83, "rev-vdW-DF2": 1.78, "RPBE": 2.74}], "agreement": {"margin": 0.03, "all methods but RPBE": {"on_each_member's_sign": {"agree": 2, "disagree": 0}, "on_each_pair's_order": {"agree": 1, "disagree": 0}}, "all methods": {"on_each_member's_sign": {"agree": 2, "disagree": 0}, "on_each_pair's_order": {"agree": 1, "disagree": 0}}, "HSE06-D3(BJ) against r²SCAN+rVV10": {"on_each_member's_sign": {"agree": 2, "disagree": 0}, "on_each_pair's_order": {"agree": 1, "disagree": 0}, "mean_difference": -0.06, "mean_absolute_difference_as_percent_of_the_mean_size": 3.3, "mean_absolute_difference_in_changes_between_members_as_percent_of_their_mean_size": 11.8}, "rev-vdW-DF2 against r²SCAN+rVV10": {"on_each_member's_sign": {"agree": 2, "disagree": 0}, "on_each_pair's_order": {"agree": 1, "disagree": 0}, "mean_difference": -0.1, "mean_absolute_difference_as_percent_of_the_mean_size": 5.6, "mean_absolute_difference_in_changes_between_members_as_percent_of_their_mean_size": 0.0}, "RPBE against r²SCAN+rVV10": {"on_each_member's_sign": {"agree": 2, "disagree": 0}, "on_each_pair's_order": {"agree": 1, "disagree": 0}, "mean_difference": 0.84, "mean_absolute_difference_as_percent_of_the_mean_size": 46.8, "mean_absolute_difference_in_changes_between_members_as_percent_of_their_mean_size": 23.5}}}, {"quantity": "the largest rise on the whole way from the reactants to the products, any desorption included, in eV", "methods_and_checks": ["Plane-wave PAW DFT on slabs in VASP 6.6.1, with no zero-point terms. A learned potential proposed the structures, r²SCAN+rVV10 converged them, and any other method is a single point on those. This sort of step missed our check against measurements. Against 4 measured apparent activation energies, of silanes with silica's OH and of water with Al–CH₃, with zero-point terms added, r²SCAN+rVV10 was off by 0.27 eV on average (31% of their mean size), and too low in 2. On the same structures the error was 0.26 eV (30%) in HSE06-D3(BJ), 0.28 eV (33%) in rev-vdW-DF2, 0.48 eV (56%) in RPBE. Of 5 differences over 0.3 eV between those cases, r²SCAN+rVV10 had the right sign in 3, and was off by 0.45 eV (55%) on average. One reference was measured in supercritical CO₂, and one is our slope through two measured rates. No barrier of a metal precursor, or on a nitride, was checked. As a rough test of energies, one molecule's ligand exchanges in r²SCAN+rVV10 released this share of a whole cycle's measured heat, which includes the film's condensation: 72% for Al₂O₃. These checks, and any counts of repeated searches, are from calculations in our DFT code, another code. On our DFT code's structures for 81 cases, VASP's barriers and energies differed from that code's by a mean 0.016 eV in r²SCAN+rVV10 (1.4% of their mean size), by 0.009 eV or less in HSE06-D3(BJ) and RPBE (under 1%), and by 0.031 eV in rev-vdW-DF2 (3%). In the 38 quickest of 64 cases that were repeated whole, r²SCAN+rVV10's values differed by a median 0.013 eV (1%). But three of those searches ended with another path or site, and had values up to fourfold, or 1.5 eV, apart. RPBE has no dispersion term, so can put a state that dispersion binds, as it does a large adsorbed molecule, far too high. The methods' agreement is therefore also counted without it."], "members": [{"member": "Al (monomer)", "note": "Its own record lists a doubt.", "r²SCAN+rVV10": 1.71, "HSE06-D3(BJ)": 1.64, "rev-vdW-DF2": 1.61, "RPBE": 3.17}, {"member": "B", "note": "Its own record lists a doubt.", "r²SCAN+rVV10": 1.88, "HSE06-D3(BJ)": 1.83, "rev-vdW-DF2": 1.78, "RPBE": 2.85}], "agreement": {"margin": 0.03, "all methods but RPBE": {"on_each_member's_sign": {"agree": 2, "disagree": 0}, "on_each_pair's_order": {"agree": 1, "disagree": 0}}, "all methods": {"on_each_member's_sign": {"agree": 2, "disagree": 0}, "on_each_pair's_order": {"agree": 0, "disagree": 1}}, "HSE06-D3(BJ) against r²SCAN+rVV10": {"on_each_member's_sign": {"agree": 2, "disagree": 0}, "on_each_pair's_order": {"agree": 1, "disagree": 0}, "mean_difference": -0.06, "mean_absolute_difference_as_percent_of_the_mean_size": 3.3, "mean_absolute_difference_in_changes_between_members_as_percent_of_their_mean_size": 11.8}, "rev-vdW-DF2 against r²SCAN+rVV10": {"on_each_member's_sign": {"agree": 2, "disagree": 0}, "on_each_pair's_order": {"agree": 1, "disagree": 0}, "mean_difference": -0.1, "mean_absolute_difference_as_percent_of_the_mean_size": 5.6, "mean_absolute_difference_in_changes_between_members_as_percent_of_their_mean_size": 0.0}, "RPBE against r²SCAN+rVV10": {"on_each_member's_sign": {"agree": 2, "disagree": 0}, "on_each_pair's_order": {"agree": 0, "disagree": 1}, "mean_difference": 1.22, "mean_absolute_difference_as_percent_of_the_mean_size": 67.7, "mean_absolute_difference_in_changes_between_members_as_percent_of_their_mean_size": 288.2}}}, {"quantity": "the saddle's energy from the gas, in eV", "methods_and_checks": ["Plane-wave PAW DFT on slabs in VASP 6.6.1, with no zero-point terms. A learned potential proposed the structures, r²SCAN+rVV10 converged them, and any other method is a single point on those. This sort of step missed our check against measurements. Against 4 measured apparent activation energies, of silanes with silica's OH and of water with Al–CH₃, with zero-point terms added, r²SCAN+rVV10 was off by 0.27 eV on average (31% of their mean size), and too low in 2. On the same structures the error was 0.26 eV (30%) in HSE06-D3(BJ), 0.28 eV (33%) in rev-vdW-DF2, 0.48 eV (56%) in RPBE. Of 5 differences over 0.3 eV between those cases, r²SCAN+rVV10 had the right sign in 3, and was off by 0.45 eV (55%) on average. One reference was measured in supercritical CO₂, and one is our slope through two measured rates. No barrier of a metal precursor, or on a nitride, was checked. As a rough test of energies, one molecule's ligand exchanges in r²SCAN+rVV10 released this share of a whole cycle's measured heat, which includes the film's condensation: 72% for Al₂O₃. These checks, and any counts of repeated searches, are from calculations in our DFT code, another code. On our DFT code's structures for 81 cases, VASP's barriers and energies differed from that code's by a mean 0.016 eV in r²SCAN+rVV10 (1.4% of their mean size), by 0.009 eV or less in HSE06-D3(BJ) and RPBE (under 1%), and by 0.031 eV in rev-vdW-DF2 (3%). In the 38 quickest of 64 cases that were repeated whole, r²SCAN+rVV10's values differed by a median 0.013 eV (1%). But three of those searches ended with another path or site, and had values up to fourfold, or 1.5 eV, apart. RPBE has no dispersion term, so can put a state that dispersion binds, as it does a large adsorbed molecule, far too high. The methods' agreement is therefore also counted without it."], "members": [{"member": "Al (monomer)", "note": "Its own record lists a doubt.", "r²SCAN+rVV10": 0.97, "HSE06-D3(BJ)": 0.79, "rev-vdW-DF2": 0.95, "RPBE": 3.17}, {"member": "B", "note": "Its own record lists a doubt.", "r²SCAN+rVV10": 1.65, "HSE06-D3(BJ)": 1.56, "rev-vdW-DF2": 1.57, "RPBE": 2.85}], "agreement": {"margin": 0.03, "all methods but RPBE": {"on_each_member's_sign": {"agree": 2, "disagree": 0}, "on_each_pair's_order": {"agree": 1, "disagree": 0}}, "all methods": {"on_each_member's_sign": {"agree": 2, "disagree": 0}, "on_each_pair's_order": {"agree": 0, "disagree": 1}}, "HSE06-D3(BJ) against r²SCAN+rVV10": {"on_each_member's_sign": {"agree": 2, "disagree": 0}, "on_each_pair's_order": {"agree": 1, "disagree": 0}, "mean_difference": -0.135, "mean_absolute_difference_as_percent_of_the_mean_size": 10.3, "mean_absolute_difference_in_changes_between_members_as_percent_of_their_mean_size": 13.2}, "rev-vdW-DF2 against r²SCAN+rVV10": {"on_each_member's_sign": {"agree": 2, "disagree": 0}, "on_each_pair's_order": {"agree": 1, "disagree": 0}, "mean_difference": -0.05, "mean_absolute_difference_as_percent_of_the_mean_size": 3.8, "mean_absolute_difference_in_changes_between_members_as_percent_of_their_mean_size": 8.8}, "RPBE against r²SCAN+rVV10": {"on_each_member's_sign": {"agree": 2, "disagree": 0}, "on_each_pair's_order": {"agree": 0, "disagree": 1}, "mean_difference": 1.7, "mean_absolute_difference_as_percent_of_the_mean_size": 129.8, "mean_absolute_difference_in_changes_between_members_as_percent_of_their_mean_size": 147.1}}}, {"quantity": "the adsorption energy, in eV", "methods_and_checks": ["Plane-wave PAW DFT on slabs in VASP 6.6.1, with no zero-point terms. A learned potential proposed the structures, r²SCAN+rVV10 converged them, and any other method is a single point on those. This sort of step missed our check against measurements. Against 4 measured apparent activation energies, of silanes with silica's OH and of water with Al–CH₃, with zero-point terms added, r²SCAN+rVV10 was off by 0.27 eV on average (31% of their mean size), and too low in 2. On the same structures the error was 0.26 eV (30%) in HSE06-D3(BJ), 0.28 eV (33%) in rev-vdW-DF2, 0.48 eV (56%) in RPBE. Of 5 differences over 0.3 eV between those cases, r²SCAN+rVV10 had the right sign in 3, and was off by 0.45 eV (55%) on average. One reference was measured in supercritical CO₂, and one is our slope through two measured rates. No barrier of a metal precursor, or on a nitride, was checked. As a rough test of energies, one molecule's ligand exchanges in r²SCAN+rVV10 released this share of a whole cycle's measured heat, which includes the film's condensation: 72% for Al₂O₃. These checks, and any counts of repeated searches, are from calculations in our DFT code, another code. On our DFT code's structures for 81 cases, VASP's barriers and energies differed from that code's by a mean 0.016 eV in r²SCAN+rVV10 (1.4% of their mean size), by 0.009 eV or less in HSE06-D3(BJ) and RPBE (under 1%), and by 0.031 eV in rev-vdW-DF2 (3%). In the 38 quickest of 64 cases that were repeated whole, r²SCAN+rVV10's values differed by a median 0.013 eV (1%). But three of those searches ended with another path or site, and had values up to fourfold, or 1.5 eV, apart. RPBE has no dispersion term, so can put a state that dispersion binds, as it does a large adsorbed molecule, far too high. The methods' agreement is therefore also counted without it."], "members": [{"member": "Al (monomer)", "note": "Its own record lists a doubt.", "r²SCAN+rVV10": -0.75, "HSE06-D3(BJ)": -0.86, "rev-vdW-DF2": -0.66, "RPBE": 0.65}, {"member": "B", "note": "Its own record lists a doubt.", "r²SCAN+rVV10": -0.22, "HSE06-D3(BJ)": -0.27, "rev-vdW-DF2": -0.21, "RPBE": 0.11}], "agreement": {"margin": 0.03, "all methods but RPBE": {"on_each_member's_sign": {"agree": 2, "disagree": 0}, "on_each_pair's_order": {"agree": 1, "disagree": 0}}, "all methods": {"on_each_member's_sign": {"agree": 0, "disagree": 2}, "on_each_pair's_order": {"agree": 0, "disagree": 1}}, "HSE06-D3(BJ) against r²SCAN+rVV10": {"on_each_member's_sign": {"agree": 2, "disagree": 0}, "on_each_pair's_order": {"agree": 1, "disagree": 0}, "mean_difference": -0.08, "mean_absolute_difference_as_percent_of_the_mean_size": 16.5, "mean_absolute_difference_in_changes_between_members_as_percent_of_their_mean_size": 11.3}, "rev-vdW-DF2 against r²SCAN+rVV10": {"on_each_member's_sign": {"agree": 2, "disagree": 0}, "on_each_pair's_order": {"agree": 1, "disagree": 0}, "mean_difference": 0.05, "mean_absolute_difference_as_percent_of_the_mean_size": 10.3, "mean_absolute_difference_in_changes_between_members_as_percent_of_their_mean_size": 15.1}, "RPBE against r²SCAN+rVV10": {"on_each_member's_sign": {"agree": 0, "disagree": 2}, "on_each_pair's_order": {"agree": 0, "disagree": 1}, "mean_difference": 0.865, "mean_absolute_difference_as_percent_of_the_mean_size": 178.4, "mean_absolute_difference_in_changes_between_members_as_percent_of_their_mean_size": 201.9}}}, {"quantity": "the reaction energy, in eV", "methods_and_checks": ["Plane-wave PAW DFT on slabs in VASP 6.6.1, with no zero-point terms. A learned potential proposed the structures, r²SCAN+rVV10 converged them, and any other method is a single point on those. This sort of step missed our check against measurements. Against 4 measured apparent activation energies, of silanes with silica's OH and of water with Al–CH₃, with zero-point terms added, r²SCAN+rVV10 was off by 0.27 eV on average (31% of their mean size), and too low in 2. On the same structures the error was 0.26 eV (30%) in HSE06-D3(BJ), 0.28 eV (33%) in rev-vdW-DF2, 0.48 eV (56%) in RPBE. Of 5 differences over 0.3 eV between those cases, r²SCAN+rVV10 had the right sign in 3, and was off by 0.45 eV (55%) on average. One reference was measured in supercritical CO₂, and one is our slope through two measured rates. No barrier of a metal precursor, or on a nitride, was checked. As a rough test of energies, one molecule's ligand exchanges in r²SCAN+rVV10 released this share of a whole cycle's measured heat, which includes the film's condensation: 72% for Al₂O₃. These checks, and any counts of repeated searches, are from calculations in our DFT code, another code. On our DFT code's structures for 81 cases, VASP's barriers and energies differed from that code's by a mean 0.016 eV in r²SCAN+rVV10 (1.4% of their mean size), by 0.009 eV or less in HSE06-D3(BJ) and RPBE (under 1%), and by 0.031 eV in rev-vdW-DF2 (3%). In the 38 quickest of 64 cases that were repeated whole, r²SCAN+rVV10's values differed by a median 0.013 eV (1%). But three of those searches ended with another path or site, and had values up to fourfold, or 1.5 eV, apart. RPBE has no dispersion term, so can put a state that dispersion binds, as it does a large adsorbed molecule, far too high. The methods' agreement is therefore also counted without it."], "members": [{"member": "Al (monomer)", "note": "Its own record lists a doubt.", "r²SCAN+rVV10": -0.18, "HSE06-D3(BJ)": -0.35, "rev-vdW-DF2": -0.23, "RPBE": 1.38}, {"member": "B", "note": "Its own record lists a doubt.", "r²SCAN+rVV10": 0.94, "HSE06-D3(BJ)": 0.85, "rev-vdW-DF2": 0.9, "RPBE": 1.94}], "agreement": {"margin": 0.03, "all methods but RPBE": {"on_each_member's_sign": {"agree": 2, "disagree": 0}, "on_each_pair's_order": {"agree": 1, "disagree": 0}}, "all methods": {"on_each_member's_sign": {"agree": 1, "disagree": 1}, "on_each_pair's_order": {"agree": 1, "disagree": 0}}, "HSE06-D3(BJ) against r²SCAN+rVV10": {"on_each_member's_sign": {"agree": 2, "disagree": 0}, "on_each_pair's_order": {"agree": 1, "disagree": 0}, "mean_difference": -0.13, "mean_absolute_difference_as_percent_of_the_mean_size": 23.2, "mean_absolute_difference_in_changes_between_members_as_percent_of_their_mean_size": 7.1}, "rev-vdW-DF2 against r²SCAN+rVV10": {"on_each_member's_sign": {"agree": 2, "disagree": 0}, "on_each_pair's_order": {"agree": 1, "disagree": 0}, "mean_difference": -0.045, "mean_absolute_difference_as_percent_of_the_mean_size": 8.0, "mean_absolute_difference_in_changes_between_members_as_percent_of_their_mean_size": 0.9}, "RPBE against r²SCAN+rVV10": {"on_each_member's_sign": {"agree": 1, "disagree": 1}, "on_each_pair's_order": {"agree": 1, "disagree": 0}, "mean_difference": 1.28, "mean_absolute_difference_as_percent_of_the_mean_size": 228.6, "mean_absolute_difference_in_changes_between_members_as_percent_of_their_mean_size": 50.0}}}]}